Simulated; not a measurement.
{"formula": "La2Pt3Zn5", "space_group": "Ibam", "property": "plasma frequency and Fermi velocity", "method": {"name": "r²SCAN", "program": "The DFT code and BoltzTraP2 26.3.1", "known_error": "In our tests on 28 metals, its plasma frequencies missed the measured ones by 13% in the median and were mostly too high, most of all in the magnets Fe and FeSn, at 1.7 and 2.6 times the measured."}, "notes": ["BoltzTraP2 interpolated the bands from 1976 irreducible k-points. The sums over the Fermi surface are at 300 K, without spin–orbit coupling. The plasma frequency is Drude's, unscreened. All electrons are taken to have one mean free path λ, which isn't calculated. Correlations that make electrons heavier are left out."], "structure": {"cell": {"a": 10.877, "b": 12.308, "c": 5.728}, "sites": [["La", "8j", 0.2273, 0.3679, 0], ["Pt", "4a", 0, 0, 0.25], ["Pt", "8j", 0.1184, 0.6411, 0], ["Zn", "4b", 0.5, 0, 0.25], ["Zn", "8g", 0, 0.2161, 0.25], ["Zn", "8j", 0.1527, 0.1035, 0]], "relaxed_in": "r²SCAN", "starting_structure": "a calculated one from the Alexandria database"}, "values": {"plasma_frequency_eV": 2.89, "rms_fermi_velocity_1e5_m_per_s": 3.79, "resistivity_times_mean_free_path_1e-16_ohm_m2": 24.2, "lowest_plasma_frequency_eV": 2.39, "highest_plasma_frequency_eV": 3.2, "resistivity_times_mean_free_path_along_best_axis_1e-16_ohm_m2": 18.5, "resistivity_times_mean_free_path_along_worst_axis_1e-16_ohm_m2": 34.8}, "ground_state": {"method": "r²SCAN", "program": "dft", "energy_above_hull_meV_per_atom": 36, "magnetic_order": "none"}, "notes_on_the_results": {"notes": ["The plasma frequency is 3.20 eV along c, 3.01 along b and 2.39 along a, with a root mean square of 2.89. On their own k-mesh, these sums have 0.43 states per eV and atom at the Fermi level.", "The resistivity times λ is 18.5 × 10⁻¹⁶ Ω m² along c, 24.2 along b and 34.8 along a, with a harmonic mean of 24.2."]}, "run_times": {"this_property": ["r²SCAN single point with band energies, 11 runs (20 atoms, 144 k-points): from 22 s (bands at 51 k-points) to 4.2 min (bands at 320 k-points) on 16 vCPUs (Intel Xeon), summing to 26 min.", "BoltzTraP2, band interpolation and Boltzmann transport, 5 runs (20 atoms, 9 bands): from 3 s (51 irreducible k-points) to 24 s (1,976 irreducible k-points) on 4 vCPUs (Intel Xeon), summing to 38 s.", "Together these used 6.9 vCPU-hours."]}}